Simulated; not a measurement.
{"formula": "BaOsCl6", "space_group": "R-3m", "property": "band gap", "method": {"name": "HSE06, without phonons or spin–orbit coupling", "program": "dft", "known_error": "In our one test on a magnet of a 4d or 5d metal HSE06's gap was about 2 eV wider than the measured one, and in 44 magnetic insulators of 3d metals it missed by 0.7 eV on average."}, "notes": ["Whether the gap is direct is judged in the zone of the magnetic cell, which is twice as large as the crystal's primitive cell and folds its bands.", "Spin–orbit coupling, which is left out, may change this gap.", "The remaining notes are on the crystal's structure and ground state.", "The magnetic orders were compared without spin–orbit coupling, which is strong on Os, and can change which is lowest.", "r²SCAN+rVV10 can choose the wrong magnetic order, or give one to a crystal that really has none."], "caution": "The crystal's structure or ground state is in some doubt; see the notes after the results.", "values": {"band_gap_eV": 1.7, "gap_type": "direct", "least_direct_gap_eV": 1.7, "band_gap_with_spin_orbit_eV": null}, "structure": {"cell": {"a": 9.256, "c": 8.154}, "sites": [["Ba", "3a", 0, 0, 0], ["Os", "3b", 0, 0, 0.5], ["Cl", "18h", 0.1171, 0.8829, 0.669]], "relaxed_in": "r²SCAN+rVV10", "starting_structure": "a calculated one, made by putting other elements into a structure from the Materials Project or the Crystallography Open Database and relaxing it with the learned potential PET-OMat"}, "ground_state": {"method": "r²SCAN+rVV10", "program": "dft", "energy_above_hull_meV_per_atom": 19, "band_gap_eV": 0.57, "band_gap_with_spin_orbit_eV": 0.24, "magnetic_order": "antiferromagnetic"}, "notes_on_the_results": {"notes": ["HSE06 with spin–orbit coupling isn't set up here for magnets. The change that the coupling makes in r²SCAN+rVV10 would leave a gap of 1.37 eV, but what it does to this partly filled shell there needn't hold in HSE06.", "The remaining notes are on the crystal's structure and ground state.", "The crystal's strongest bonds, judged by their lengths, formed chains before its relaxation, and now form a three-dimensional network.", "By the formula's charges, its Os has four 5d electrons, and in an octahedron spin–orbit coupling usually leaves such an ion with no moment (J = 0). So the real crystal may well have no moments on Os, and no order of them. In our tests K₂OsBr₆ and Ba₂YIrO₆ kept their moments even with the coupling, though both are really non-magnetic (Warzanowski et al., doi:10.1103/PhysRevB.108.125120, 2023; and Hammerath et al., arXiv:1707.06027, 2017)."]}, "run_times": {"this_property": ["HSE06 single point with band energies (16 atoms, 3×3×3 k-mesh, bands at 4 k-points, spin-polarised): 2.0 min on 16 vCPUs (Intel Xeon)."]}}